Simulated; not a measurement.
{"material": "anatase TiO₂ with 1 Sr for Ti and 1 O vacancy in 16 formula units, in the lowest arrangement found, stress-free", "wanted": "its permittivity, soft modes and gap, as a capacitor's dielectric", "series": ["anatase TiO₂ with 1 M for Ti and 1 O vacancy in 16 formula units, in the lowest arrangement found, stress-free: M changes", "anatase TiO₂ with n times 1 Sr for Ti and 1 O vacancy, in the lowest arrangement found, stress-free: the share changes", "anatase TiO₂ with 1 Sr for Ti in 16 formula units, made neutral, in the lowest arrangement found, stress-free: what makes it neutral changes"], "method": "Plane-wave PAW DFT in VASP 6.6.1 (a patched build, r10), at 0 K and without spin, in a neutral periodic cell, Ti₁₅SrO₃₁. It has a cutoff of 600 eV, mostly the GW potentials, a correction for Pulay stress, and 4 k-points, moved a quarter of a step off Γ. The learned potential PET-MAD relaxed all 9 distinct arrangements of the added and missing atoms. It then searched for distortions from 196 shaken starts, and PBEsol relaxed its lowest 2 minima and went on from the lowest. The arrangements had two searches, of which the second and longer favoured symmetric ones, and replaced the first only if PBEsol put it 3 meV per formula unit lower. Each functional relaxed the atoms and the lattice itself, and went on downhill wherever a vibration at Γ was unstable, alone or with a strain, whose stiffness was taken from the learned potential. So only distortions with this cell's period were tried. Force constants are by central differences: along all 138 directions in PBEsol, and along the soft and polar ones (22 in r²SCAN+rVV10 and 28 in the LDA) in the others, with PBEsol's between the rest. Optical permittivities and Born charges are by perturbation theory, which VASP doesn't have for meta-GGAs. So each permittivity that is labelled r²SCAN+rVV10 has that functional's structure and forces, but PBEsol's optical part and Born charges on that structure. For fields of 1 MV/cm, the atoms are relaxed at fixed strain under the field's forces on their zero-field Born charges, with the symmetry that the field leaves. Gaps are on a finer mesh through Γ. A hybrid's is for the r²SCAN+rVV10 structure, as PBEsol's gap there plus the hybrid's change from it on a coarse mesh. The dielectric-dependent hybrid is PBE0 with its share of exact exchange set to 1 over PBEsol's mean optical permittivity there.", "definitions": "Permittivities are relative and at fixed strain, for one domain with classical ions at 0 K, and have no part from moving walls, hopping defects or carriers. a, b and c are the conventional axes of the ideal anatase structure, as this cell deforms them. Where it shears them, values along a, b and c are along the three perpendicular directions that lie nearest to them. A mean is a third of the trace. A numerical range is for every force constant being 0.1 eV/Å² stiffer or softer, and a permittivity is given as over a value where a direction that carries a dipole is too flat to resolve. The permittivity between two fields is the change in electric displacement over the change in field, each applied to the relaxed cell. An axis's soft mode is the lowest transverse vibration that gives at least a tenth of the ions' permittivity along it, or else the one that gives most. Where several give about a tenth, a slight change in the forces can change which that is. A negative frequency is an imaginary one. A polar distortion is one that allows a polarisation which the ions on their ideal sites wouldn't, and may be only a dopant's off-centring. Shifts are from the nearest ideal sites, less the anions' mean shift. Their polarisation has no part from the electrons, and includes that of the atoms that move around a dopant or vacancy, which isn't ferroelectricity. Space groups hold within 0.012 Å, and coordinations are Hoppe's effective ones. A cell's framework is the bonds of the cations on Ti's sites, up to 1.3 times each one's mean length. The cell counts as its phase while it keeps most of the ideal framework's bonds, gains few others, and keeps roughly its shape, so it may be tilted, distorted, or rebuilt around a dopant.", "known_errors": ["Against measurements, where the first method is judged by marks that were set beforehand. In these checks alone, a cell with any polar distortion counts as having a 1/ε of 0, since none of the measured crystals is ferroelectric.", "1/ε of rutile, anatase, SnO₂ and GeO₂ at room temperature, in r²SCAN+rVV10, PBEsol and the LDA: 7 values are off by a mean 27%, 31% and 21%, or with signs −23%, −31% and −19% (mark 20%). That misses.", "1/ε of rutile, titanates and BaZrO₃ under 50 K, in r²SCAN+rVV10, PBEsol and the LDA: 6 values are off by a mean 32%, 49% and 31%, or with signs −27%, −49% and −2.7% (mark 20%). That misses.", "1/ε between undoped oxides or their axes, in r²SCAN+rVV10, PBEsol and the LDA: 20 changes are off by 23%, 24% and 26% of their mean size (mark 50%); the sign is right in 20, 20 and 20 of 20 (mark 80%). That passes. Scored again afterwards, with each polar cell's own permittivity: 20 changes are off by 24%, 26% and 26% of their mean size; the sign is right in 20, 19 and 20 of 20.", "1/ε with doping or alloying, in rutile, perovskites and MgO, where Al in rutile has only a sign, in r²SCAN+rVV10, PBEsol and the LDA: 7 changes are off by 132%, 122% and 136% of their mean size (mark 50%); the sign is right in 8, 5 and 7 of 10 (mark 80%). That misses. Scored again afterwards, with each polar cell's own permittivity: 7 changes are off by 62%, 72% and 63% of their mean size; the sign is right in 8, 6 and 7 of 10.", "SrTiO₃'s permittivity between ±1 MV/cm at room temperature, from a fit that is probably extrapolated, and which of two directions in rutile a field lowers more, in r²SCAN+rVV10, PBEsol and the LDA: 1 value is off by 39%, 54% and 17%, or with signs 39%, 54% and 17% (mark 30%); the sign is right in 1, 1 and 1 of 1 (mark 100%). That misses.", "Undoped oxides' soft modes at room temperature, in r²SCAN+rVV10, PBEsol and the LDA: 11 values are off by a mean 17%, 27% and 15%, or with signs −14%, −27% and −9% (mark 15%). That misses.", "Undoped oxides' lattice constants at room temperature, in r²SCAN+rVV10, PBEsol and the LDA: 12 values are off by a mean 0.2%, 0.3% and 1.2%, or with signs −0.2%, −0.3% and −1.2% (mark 0.5%). That passes.", "Undoped oxides' optical permittivity, which for the first method is PBEsol's on its structure, in r²SCAN+rVV10, PBEsol and the LDA: 7 values are off by a mean 15%, 16% and 15%, or with signs 15%, 16% and 15% (mark 10%). That misses.", "Undoped oxides' gaps, mostly optical ones, in HSE06, the dielectric-dependent hybrid, r²SCAN+rVV10, PBEsol and the LDA: 18 values are off by a mean 8%, 6%, 29%, 42% and 40%, or with signs −2.6%, 3.0%, −29%, −42% and −40% (mark 10%); 11 changes are off by 38%, 20%, 38%, 48% and 43% of their mean size (mark 50%); the sign is right in 10, 11, 10, 9 and 10 of 11 (mark 80%). That passes.", "A ferroelectric cell's permittivity is that of one frozen domain. So a dopant or strain that makes it more polar can lower it here, and yet raise it at room temperature, by bringing the Curie point nearer. No such permittivity has a check against measurements.", "A finer k-mesh moved a soft mode's force constant by up to 0.1 eV/Å² in rutile, anatase and SrTiO₃, which is about 3% of a permittivity of 100, and 30% of one of 1,000. Equivalent axes can differ by as much. Four cases were repeated whole on finer meshes, which moved their gaps by under 1%.", "In the first 63 repeats in Quantum ESPRESSO, with other potentials, PBEsol's 1/ε differed by a median 3%. Soft crystals differed more: KTaO₃'s permittivity was about 330 here and 2,500 there, and BaO's 109 and 75.", "A doped cell is one arrangement, and not an average over them. So the arrangement, and the cell's shape, can decide the sign of a change, and of a trend with the share.", "The learned potential slightly favours polar forms. Of the first 135 cells that were searched again from another seed, two ended lower, by 1 and 4 meV per formula unit. "], "doubts": ["Some of these results are doubtful; see the notes after them."], "static_permittivity_along_a_b_c": {"r²SCAN+rVV10": [63.2, 38.0, 22.9], "PBEsol": [75.0, 40.4, 24.3], "LDA": [49.5, 35.5, 22.6]}, "mean_static_permittivity": {"r²SCAN+rVV10": 41.4, "PBEsol": 46.6, "LDA": 35.9}, "optical_permittivity_along_a_b_c": {"PBEsol on the r²SCAN+rVV10 structure": [6.03, 6.25, 5.74], "PBEsol": [6.01, 6.26, 5.74], "LDA": [6.07, 6.34, 5.77]}, "along a (the most polarisable axis in PBEsol)": {"static_permittivity's_numerical_range": {"r²SCAN+rVV10": [60.5, 67.5], "PBEsol": [71.1, 82.5], "LDA": [48.2, 52.4]}, "permittivity_between_fields_of_±1_MV_per_cm": {"r²SCAN+rVV10": 58.2, "PBEsol": 65.3, "LDA": 48.3}, "polarisation_gained_in_each_field_uC_per_cm2": {"r²SCAN+rVV10": [5.07, 5.07], "PBEsol": [5.7, 5.7], "LDA": [4.19, 4.19]}, "energy_stored_in_each_field_J_per_cm3": {"r²SCAN+rVV10": [2.43, 2.43], "PBEsol": [2.66, 2.66], "LDA": [2.07, 2.07]}}, "soft_mode_along_a_b_c_per_cm": {"r²SCAN+rVV10": [119, 254, 318], "PBEsol": [90, 248, 307], "LDA": [133, 257, 322]}, "its_share_of_the_ions'_permittivity": {"r²SCAN+rVV10": [0.32, 0.19, 0.45], "PBEsol": [0.12, 0.25, 0.44], "LDA": [0.21, 0.18, 0.39]}, "the_cell's_lowest_and_highest_optical_vibration_per_cm": {"PBEsol": [33, 907]}, "gap_eV": {"r²SCAN+rVV10": 2.39, "PBEsol": 2.0, "LDA": 1.95, "HSE06": 3.52, "dielectric-dependent hybrid": 3.5}, "dielectric-dependent_hybrid's_share_of_exact_exchange": 0.166, "space_group": {"r²SCAN+rVV10": "Pm, with a polar distortion", "PBEsol": "Pm, with a polar distortion", "LDA": "Pm, with a polar distortion"}, "a_b_c_A": {"r²SCAN+rVV10": [3.784, 3.757, 10.022], "PBEsol": [3.785, 3.754, 10.026], "LDA": [3.751, 3.722, 9.944]}, "angles_deg": {"r²SCAN+rVV10": [89.7, 90.0, 90.0], "PBEsol": [89.7, 90.0, 90.0], "LDA": [89.7, 90.0, 90.0]}, "volume_per_formula_unit_A3": {"r²SCAN+rVV10": 35.63, "PBEsol": 35.61, "LDA": 34.71}, "mean_polar_shift_of_Ti_along_a_b_c_A": {"r²SCAN+rVV10": [0.0, -0.015, -0.036], "PBEsol": [0.0, -0.015, -0.036], "LDA": [0.0, -0.013, -0.035]}, "polarisation_of_the_ions'_shifts_by_formal_charges_uC_per_cm2": {"r²SCAN+rVV10": 6.8, "PBEsol": 6.7, "LDA": 6.7}, "what_explains_them_in_r²SCAN+rVV10": {"by_element": {"Ti": {"mean_bond_A": 1.928, "shortest_bond_A": 1.716, "coordination": 5.5, "largest_shift_A": 0.29, "mean_PBEsol_born_charge_along_a_b_c_e": [5.94, 6.19, 5.45]}, "Sr": {"mean_bond_A": 2.407, "shortest_bond_A": 2.333, "coordination": 5.8, "largest_shift_A": 0.05, "mean_PBEsol_born_charge_along_a_b_c_e": [2.24, 2.86, 2.81]}, "O": {"largest_shift_A": 0.78, "mean_PBEsol_born_charge_along_a_b_c_e": [-2.94, -3.09, -2.73]}}, "framework's_bonds": {"ideal": 93, "lost": 1, "new": 0}, "cations_on_the_sites_beside_each_anion_vacancy": ["Ti Ti Ti"], "valence_edge": {"over_the_mean_potential_at_the_oxygen_cores_eV": 122.57, "elements'_shares": {"O": 0.91, "Ti": 0.07}}, "conduction_edge": {"over_the_mean_potential_at_the_oxygen_cores_eV": 124.96, "elements'_shares": {"Ti": 0.97}}}, "changes": {"from": "anatase TiO₂, stress-free", "1000 over the mean static permittivity": {"r²SCAN+rVV10": 3.2, "PBEsol": 2.2, "LDA": 5.5, "methods_agree_on_the_sign": "yes"}, "the permittivity between fields of ±1 MV/cm along the most polarisable axis": {"r²SCAN+rVV10": 0.9, "PBEsol": 2.7, "LDA": -4.8, "methods_agree_on_the_sign": "no"}, "the gap, in eV": {"r²SCAN+rVV10": -0.16, "PBEsol": -0.14, "LDA": -0.16, "HSE06": -0.17, "dielectric-dependent hybrid": 0.0, "methods_agree_on_the_sign": "too close to tell"}}, "r²SCAN+rVV10_structure": {"cell_A": [[7.569, 0.0, 0.003], [0.0, 7.515, 0.018], [-0.003, 0.023, 10.022]], "fractional_positions": {"Ti": "0.0015 0.0096 0.9956; 0.2500 0.2506 0.4987; 0.0058 0.2522 0.2454; 0.2500 0.0038 0.7556; 0.0011 0.5008 0.9956; 0.2500 0.7506 0.5122; 0.9847 0.7529 0.2247; 0.2500 0.4949 0.7561; 0.4985 0.0096 0.9956; 0.7500 0.2457 0.4847; 0.4942 0.2522 0.2454; 0.7500 0.9820 0.7664; 0.4989 0.5008 0.9956; 0.5153 0.7529 0.2247; 0.7500 0.4729 0.7679", "Sr": "0.7500 0.7452 0.4986", "O": "0.0200 0.0015 0.1993; 0.2500 0.2500 0.7033; 0.0044 0.2482 0.4445; 0.2500 0.0262 0.9550; 0.2500 0.0029 0.5518; 0.9866 0.2534 0.0462; 0.2500 0.2537 0.2918; 0.0049 0.9960 0.8027; 0.0167 0.5037 0.2002; 0.2500 0.7496 0.7071; 0.0568 0.7514 0.4046; 0.2500 0.4825 0.9555; 0.2500 0.4978 0.5511; 0.0264 0.7533 0.0373; 0.0045 0.5019 0.8025; 0.4800 0.0015 0.1993; 0.7500 0.2458 0.7865; 0.4956 0.2482 0.4445; 0.7500 0.9817 0.9702; 0.7500 0.0400 0.5772; 0.5134 0.2534 0.0462; 0.7500 0.2494 0.2886; 0.4951 0.9960 0.8027; 0.4833 0.5037 0.2002; 0.7500 0.7492 0.7343; 0.4432 0.7514 0.4046; 0.7500 0.5200 0.9706; 0.7500 0.4512 0.5745; 0.4736 0.7533 0.0373; 0.7500 0.7544 0.2534; 0.4955 0.5019 0.8025"}}, "notes_on_the_results": {"doubts": ["In r²SCAN+rVV10, PBEsol and the LDA the cell is polar, so its permittivity may be a frozen ferroelectric's, and far from that at room temperature."]}, "run_times": ["a search with the learned potential PET-MAD (47 atoms): 366 s on 16 vCPUs (AMD EPYC).", "a search with the learned potential PET-MAD (47 atoms): 321 s on 32 vCPUs (Intel Xeon).", "PBEsol relaxation in VASP, 3 runs (47 atoms): 254 to 1,107 s each on 32 vCPUs (AMD EPYC).", "PBEsol forces on displaced atoms in VASP, 7 runs (47 atoms): 1,221 to 2,560 s each on 32 vCPUs (AMD EPYC, Intel Xeon).", "r²SCAN+rVV10 relaxation in VASP, 2 runs (47 atoms): 815 to 1,566 s each on 32 vCPUs (AMD EPYC).", "PBEsol permittivity and Born charges by perturbation theory in VASP, 2 runs (47 atoms): 2,279 to 2,837 s each on 32 vCPUs (AMD EPYC).", "r²SCAN+rVV10 forces on displaced atoms in VASP, 4 runs (47 atoms): 795 to 1,911 s each on 32 vCPUs (AMD EPYC, Intel Xeon).", "r²SCAN+rVV10 relaxation under constant forces in VASP, 2 runs (47 atoms): 855 to 1,239 s each on 32 vCPUs (Intel Xeon).", "r²SCAN+rVV10 levels on a fine mesh in VASP (47 atoms): 1,028 s on 32 vCPUs (AMD EPYC).", "PBEsol relaxation under constant forces in VASP (47 atoms): 388 s on 32 vCPUs (AMD EPYC).", "PBEsol levels on a fine mesh in VASP, 2 runs (47 atoms): 603 to 979 s each on 32 vCPUs (AMD EPYC, Intel Xeon).", "LDA relaxation in VASP (47 atoms): 488 s on 32 vCPUs (AMD EPYC).", "LDA forces on displaced atoms in VASP, 4 runs (47 atoms): 268 to 2,413 s each on 32 vCPUs (AMD EPYC).", "LDA permittivity and Born charges by perturbation theory in VASP (47 atoms): 1,321 s on 32 vCPUs (AMD EPYC).", "LDA relaxation under constant forces in VASP (47 atoms): 502 s on 32 vCPUs (AMD EPYC).", "LDA levels on a fine mesh in VASP (47 atoms): 1,074 s on 32 vCPUs (AMD EPYC).", "HSE06 single point in VASP (47 atoms): 1,091 s on 32 vCPUs (Intel Xeon).", "dielectric-dependent hybrid single point in VASP (47 atoms): 1,600 s on 32 vCPUs (AMD EPYC)."]}